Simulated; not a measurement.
{"title": "CH₃* + H* → CH₄(g), at an adatom and the nearest rest atom (N–CH₃ and In–H) on otherwise H-covered InN(0001)-2×2 with N adatoms", "sort": "recombinative desorption", "process": "epitaxy on InN from the vapour, or its doping, pretreatment or contamination", "equation": "CH₃* + H* → CH₄(g)", "surface": "H-covered InN(0001)-2×2 with N adatoms: the face that ends in In, with one adatom over a hollow and one rest atom in each 2×2 unit. Each dangling bond bears H, except at the reacting site. The site is an adatom and the nearest rest atom (N and In), of which the first bears CH₃ and the second H. In the equation, * marks a group on the surface.", "series": [{"series": "recombinative desorption, as the crystal changes (reaction: CH₃* + H* → CH₄(g); face: (0001)-2×2 with N adatoms; cover of the other sites: H; site: an adatom and the nearest rest atom)", "what_changes": "the crystal", "here": "InN, at an adatom and the nearest rest atom (N–CH₃ and In–H)"}, {"series": "recombinative desorption, as the reaction changes (crystal: InN; face: (0001)-2×2 with N adatoms; cover of the other sites: H; site: an adatom and the nearest rest atom)", "what_changes": "the reaction", "here": "CH₃* + H* → CH₄(g), at an adatom and the nearest rest atom (N–CH₃ and In–H)"}, {"series": "recombinative desorption, as the face changes (reaction: CH₃* + H* → CH₄(g); crystal: InN; cover of the other sites: H)", "what_changes": "the face", "here": "(0001)-2×2 with N adatoms, at an adatom and the nearest rest atom (N–CH₃ and In–H)"}], "method": {"slab": "The slab has 8 atomic layers, and was built at the bulk's r²SCAN+rVV10 lattice constants. Its lowest two layers are held, as is the underside's ending of H on three dangling bonds in four and BF₃ on the fourth. The top's reconstruction and cover were chosen, and weren't tested against others. For this record DFT relaxed all but the 45 held atoms of the slab's 129 (In₄₈B₃CH₁₇N₅₁F₉), in a periodic cell of 12.25 by 12.25 Å at 120° (1.30 nm²) that is 27.5 Å high.", "dft": "Plane-wave PAW DFT in our DFT code, with a cutoff of 570 eV (around which the plane waves fade out), a 2×2 mesh of k-points shifted from Γ by 0.5 and 0.5 of a step, Gaussian smearing of 0.02 eV and a dipole correction. Each gas is one molecule in a box, at the same cutoff. Structures were converged on r²SCAN+rVV10's own forces, to 0.03 eV/Å unless a doubt says otherwise, by our optimiser, in which a learned potential only chooses the next point. Each energy is then a single point with a search for lower electronic states, magnetic ones included. The values in HSE06-D3(BJ), rev-vdW-DF2 and RPBE are such single points on r²SCAN+rVV10's structures, and not those methods' own minima or saddles. RPBE has no dispersion term, so can put a state that dispersion binds, as it does a large adsorbed molecule, far too high.", "search": "Paths were searched with the potential PET-MAD (PET-MAD-S 1.6, learned from r²SCAN without spin), with D3(BJ) added. From 1 choice of reacting atoms it relaxed 110 poses with the bonds half made, tried to climb from 5 of them to saddles, and drove the bonds from 26 other starts, and found 4 paths, repeats included. 2 of the lowest paths were then tried in DFT. The record gives one that runs downhill from the gas if there is one, and otherwise the lowest, preferring those without side reactions. Each saddle has a negative curvature in DFT, and was followed down on both sides. A lower path, or another reaction altogether, may exist.", "zero_point_terms": "They are harmonic, from the vibrations of 13 atoms at and around the reacting bonds, with all the others held. Each is for r²SCAN+rVV10's own states, and needn't suit a method whose value is between others.", "warnings": "The optimiser's points go through the program's interface for dynamics, which can warn of a trajectory's energy whenever the search jumps to an unrelated structure. A real change of electronic state at a given structure shows against its single point, and is then listed as a doubt."}, "known_errors": ["This sort of step missed our check against measurements. Against 6 measured barriers to the desorption of H₂ from Si, Ge and diamond, and of HCl and HBr from Ge, with zero-point terms added and the lowest of our mechanisms for each, r²SCAN+rVV10 was off by 0.33 eV on average (15% of their mean size), and too high in 4. On the same structures the error was 0.34 eV (15%) in HSE06-D3(BJ), 0.43 eV (19%) in rev-vdW-DF2, 0.49 eV (21%) in RPBE. Of 8 differences over 0.3 eV between those cases, r²SCAN+rVV10 had the right sign in 8, and was off by 0.63 eV (39%) on average. Most of the references rest on desorption peaks with an assumed prefactor, and are uncertain by about 15%. The largest misses, on diamond, are each for one mechanism. ", "In 94 random steps of this kind, a second search with two to four times the tries found a path more than 0.1 eV lower, or one with no barrier, in 6, where barriers averaged 1.0 eV. Six slower ones hadn't ended, and neither search can find a mechanism that wasn't among its routes.", "On our structures, mostly of non-metals, VASP's single points repeated 133 of r²SCAN+rVV10's barriers to 0.008 eV on average (1% of their mean size), and 159 reaction energies to 0.012 eV (1%). A finer k-mesh moved such values by under 0.01 eV on average (under 1%), and by 0.17 eV at most.", "Energies are electronic ones, extrapolated to no smearing, with no zero-point, thermal or entropy terms and no spin–orbit coupling. They hold for this slab and coverage, and the slab's size wasn't varied for this case."], "doubts": ["Some of these results are doubtful; see the notes after them."], "reacting_bonds": {"site_and_mechanism": "the two groups join and leave", "bonds_to_form": ["C126–H125"], "bonds_to_break": ["N119–C126", "In3–H125"]}, "outcome": "One saddle was found on the path.", "values": [{"quantity": "barrier", "definition": "The energy of the saddle less that of the surface before the step.", "eV": {"r²SCAN+rVV10": 3.91, "HSE06-D3(BJ)": 4.28, "rev-vdW-DF2": 3.7, "RPBE": 3.83}, "agreement": "The slab's 3 methods with dispersion span 0.58 eV, or 15% of r²SCAN+rVV10's value.", "zero_point_term_to_add_eV": {"r²SCAN+rVV10": -0.11}}, {"quantity": "reverse barrier", "definition": "The energy of the saddle less that of the path's end.", "eV": {"r²SCAN+rVV10": 2.66, "HSE06-D3(BJ)": 2.83, "rev-vdW-DF2": 2.55, "RPBE": 2.78}, "agreement": "The slab's 3 methods with dispersion span 0.28 eV, or 11% of r²SCAN+rVV10's value.", "zero_point_term_to_add_eV": {"r²SCAN+rVV10": -0.13}}, {"quantity": "reaction energy", "definition": "The energy of the products apart less that of the surface before the step. It's negative where the step releases energy. The surface after is the lowest of 2 relaxed forms.", "eV": {"r²SCAN+rVV10": 1.51, "HSE06-D3(BJ)": 1.73, "rev-vdW-DF2": 1.34, "RPBE": 0.92}, "agreement": "The slab's 3 methods with dispersion agree on the sign, and span 0.39 eV, or 26% of r²SCAN+rVV10's value. RPBE, without dispersion, has the same sign as r²SCAN+rVV10.", "zero_point_term_to_add_eV": {"r²SCAN+rVV10": 0.0}}, {"quantity": "reaction energy before anything leaves", "definition": "The energy of the path's end less that of the surface before the step.", "eV": {"r²SCAN+rVV10": 1.25, "HSE06-D3(BJ)": 1.44, "rev-vdW-DF2": 1.15, "RPBE": 1.05}, "agreement": "The slab's 3 methods with dispersion agree on the sign, and span 0.29 eV, or 23% of r²SCAN+rVV10's value. RPBE, without dispersion, has the same sign as r²SCAN+rVV10.", "zero_point_term_to_add_eV": {"r²SCAN+rVV10": 0.02}}, {"quantity": "desorption energy of what leaves", "definition": "The energy of the products apart less that of the path's end. It includes the surface's relaxation afterwards, and no barrier to it was searched for.", "eV": {"r²SCAN+rVV10": 0.27, "HSE06-D3(BJ)": 0.29, "rev-vdW-DF2": 0.18, "RPBE": -0.13}, "agreement": "The slab's 3 methods with dispersion agree on the sign, and span 0.11 eV, or 41% of r²SCAN+rVV10's value. RPBE, without dispersion, has the opposite sign to r²SCAN+rVV10.", "zero_point_term_to_add_eV": {"r²SCAN+rVV10": -0.03}}], "rate_constants": {"about": "log₁₀ of rates in s⁻¹ over one saddle at one site, by harmonic transition-state theory. Each takes its method's energies, and r²SCAN+rVV10's quantum vibrations of the atoms that the zero-point terms cover, with those under 50 cm⁻¹ raised to that. The spread is that of the methods with dispersion. It isn't the whole error, since tunnelling, other paths, anharmonic motion and the other atoms' entropy are left out. None is given where a barrier is too low for the theory, or from a molecule that the method binds by under 3kT. They haven't been checked against measurements, and aren't rates of growth or etching.", "tables": [{"of": "From the surface before the step over the saddle.", "rates": [{"celsius": 400, "log10_per_second": {"r²SCAN+rVV10": -15.2, "HSE06-D3(BJ)": -18.0, "rev-vdW-DF2": -13.7, "RPBE": -14.6}, "spread_in_decades": 4.3}, {"celsius": 550, "log10_per_second": {"r²SCAN+rVV10": -9.9, "HSE06-D3(BJ)": -12.2, "rev-vdW-DF2": -8.7, "RPBE": -9.4}, "spread_in_decades": 3.5}, {"celsius": 700, "log10_per_second": {"r²SCAN+rVV10": -6.2, "HSE06-D3(BJ)": -8.2, "rev-vdW-DF2": -5.2, "RPBE": -5.8}, "spread_in_decades": 3.0}]}, {"of": "Backwards from the path's end over the saddle. The molecule can desorb instead, so this doesn't rank gases by how readily they react.", "rates": [{"celsius": 400, "log10_per_second": {"r²SCAN+rVV10": -7.9, "HSE06-D3(BJ)": -9.2, "rev-vdW-DF2": null, "RPBE": null}}, {"celsius": 550, "log10_per_second": {"r²SCAN+rVV10": -4.4, "HSE06-D3(BJ)": -5.5, "rev-vdW-DF2": null, "RPBE": null}}, {"celsius": 700, "log10_per_second": {"r²SCAN+rVV10": null, "HSE06-D3(BJ)": -2.9, "rev-vdW-DF2": null, "RPBE": null}}]}]}, "states": {"about": "All of these are r²SCAN+rVV10's, unless a key names another method. An atom's number is its place in the cell, and a bonded neighbour is any atom within about 1.3 times the sum of the covalent radii, which at a saddle can be a mere contact. Energies count from the surface before the step, with any arriving gas far away. An imaginary wavenumber is from DFT's curvature along a direction that the optimiser's model gave, so its size is a lower limit. Stiff vibrations are the harmonic ones above 1300 cm⁻¹, of the atoms around the reacting bonds alone. A slab's gap and edges are those of the whole thin slab at its k-points, surface states and underside included, so they aren't the material's own. Those points omit Γ, so they can overstate even the slab's gap, and serve only to compare states. Where a molecule has no bound empty level, its LUMO is a state of its box. The dipole is the whole cell's, and is positive where its positive end is on top.", "in_order": [{"state": "the surface before the step", "is": "a minimum", "energy_eV": 0.0, "lengths_Å": {"C126–H125": 4.19, "N119–C126": 1.47, "In3–H125": 1.76}, "stiff_vibrations_per_cm": [1432, 1492, 1493, 1658, 2962, 3009, 3010], "bonded_neighbours_Å": {"In3": "H125 1.76, N17 2.15, N15 2.15, N13 2.15", "N119": "C126 1.47, In10 2.28, In7 2.28, In6 2.28", "H125": "In3 1.76", "C126": "H127 1.10, H129 1.10, H128 1.10, N119 1.47"}, "bader_charges_e": {"In3": 1.41, "N119": -1.26, "H125": -0.4, "C126": 0.38}, "gap_eV": {"r²SCAN+rVV10": 1.16, "HSE06-D3(BJ)": 1.77}, "band_edges_from_the_vacuum_eV": {"r²SCAN+rVV10": {"highest_filled": -5.23, "lowest_empty": -4.07}, "HSE06-D3(BJ)": {"highest_filled": -5.63, "lowest_empty": -3.86}}, "dipole_e_Å": 1.78}, {"state": "the path's start", "is": "a minimum", "energy_eV": 0.0, "lengths_Å": {"C126–H125": 4.18, "N119–C126": 1.47, "In3–H125": 1.76}}, {"state": "the saddle", "is": "a saddle", "energy_eV": 3.91, "lengths_Å": {"C126–H125": 1.79, "N119–C126": 2.34, "In3–H125": 1.93}, "angles_deg": {"N119–C126–H125": 132, "In3–H125–C126": 117}, "imaginary_wavenumber_per_cm": 1019, "stiff_vibrations_per_cm": [1328, 1430, 3143, 3319, 3430], "bonded_neighbours_Å": {"In3": "H125 1.93, N17 2.12, N15 2.13, N13 2.13", "N119": "In7 2.23, In6 2.23, In10 2.28", "H125": "In3 1.93", "C126": "H127 1.06, H128 1.06, H129 1.08"}, "bader_charges_e": {"In3": 1.43, "N119": -1.23, "H125": -0.3, "C126": 0.03}, "gap_eV": {"r²SCAN+rVV10": 0.65, "HSE06-D3(BJ)": 1.2}, "dipole_e_Å": 1.77}, {"state": "the path's end", "is": "a minimum", "energy_eV": 1.25, "lengths_Å": {"C126–H125": 1.09, "N119–C126": 4.12, "In3–H125": 2.79}, "stiff_vibrations_per_cm": [1309, 1326, 1539, 1545, 3008, 3102, 3125, 3139], "bonded_neighbours_Å": {"In3": "N17 2.06, N13 2.07, N15 2.07", "N119": "In7 2.20, In6 2.20, In10 2.21", "H125": "C126 1.09", "C126": "H129 1.09, H127 1.09, H128 1.09, H125 1.09"}, "bader_charges_e": {"In3": 1.49, "N119": -1.27, "H125": -0.03, "C126": -0.02}, "gap_eV": {"r²SCAN+rVV10": 0.13, "HSE06-D3(BJ)": 0.7}, "dipole_e_Å": 1.75}, {"state": "the surface after the step", "is": "a minimum", "bonded_neighbours_Å": {"In3": "N17 2.06, N15 2.07, N13 2.07", "N119": "In7 2.20, In6 2.20, In10 2.21"}, "bader_charges_e": {"In3": 1.45, "N119": -1.26}, "gap_eV": {"r²SCAN+rVV10": 0.08, "HSE06-D3(BJ)": 0.66}, "band_edges_from_the_vacuum_eV": {"HSE06-D3(BJ)": {"highest_filled": -4.83, "lowest_empty": -4.17}}, "dipole_e_Å": 1.65}, {"state": "the leaving gas", "is": "a molecule of CH₄", "lengths_Å": {"C126–H125": 1.09}, "bonded_neighbours_Å": {"H125": "C126 1.09", "C126": "H125 1.09, H128 1.09, H129 1.09, H127 1.09"}, "bader_charges_e": {"H125": -0.01, "C126": 0.02}, "homo_lumo_gap_eV": {"r²SCAN+rVV10": 9.74, "HSE06-D3(BJ)": 10.18}}]}, "structures": {"about": "Positions in Å of the reacting groups and the atoms that hold them, with the vacuum along +z. The slab is periodic in its plane, so two bonded atoms may be printed a cell apart. The minima and saddles are r²SCAN+rVV10's.", "the path's start": "In3 1.02 1.77 17.30; In6 4.00 3.69 17.30; In7 1.19 5.31 17.30; In10 4.00 6.93 17.30; N13 2.02 0.05 16.47; N15 -0.96 1.77 16.47; N17 2.02 3.49 16.47; N119 3.07 5.31 18.60; H125 1.05 1.79 19.06; C126 3.07 5.31 20.06; H127 2.55 4.44 20.47; H128 2.57 6.20 20.47; H129 4.09 5.30 20.47", "the saddle": "In3 1.00 1.74 17.22; In6 4.00 3.72 17.24; In7 1.23 5.33 17.24; In10 3.99 6.91 17.44; N13 2.02 0.02 16.48; N15 -0.99 1.76 16.48; N17 1.99 3.45 16.43; N119 3.00 5.20 18.58; H125 1.12 1.97 19.13; C126 1.98 3.44 19.72; H127 2.78 2.97 19.21; H128 1.15 3.91 19.25; H129 2.00 3.43 20.80", "the path's end": "In3 1.02 1.77 16.78; In6 4.01 3.74 17.40; In7 1.23 5.34 17.41; In10 3.98 6.89 17.40; N13 2.04 -0.01 16.45; N15 -1.03 1.76 16.45; N17 2.04 3.53 16.45; N119 3.06 5.30 18.62; H125 0.62 1.05 19.45; C126 1.10 1.91 19.92; H127 2.14 1.99 19.63; H128 0.58 2.83 19.64; H129 1.03 1.79 21.00"}, "notes_on_the_results": {"doubts": ["Another proposed path, which might be lower, came to nothing in DFT. It reacted in another way first.", "The single point of the surface after the step has a force of 0.10 eV/Å, where the run that made its structure had 0.01."]}, "run_times": ["relaxations with the learned potential PET-MAD and D3(BJ) (129 atoms): 89 s on 8 vCPUs (AMD EPYC).", "search for the step's paths with the learned potential PET-MAD and D3(BJ) (129 atoms): 5,347 s on 16 vCPUs (Intel Xeon).", "r²SCAN+rVV10 relaxation in our DFT code, with the learned potential PET-MAD choosing the steps, 3 runs (124 to 129 atoms): 83 to 382 s each on 16 vCPUs (AMD EPYC, Intel Xeon).", "r²SCAN+rVV10 single point in our DFT code, with a search for lower electronic states, 7 runs (124 to 129 atoms): 220 to 1,735 s each on 16 vCPUs (AMD EPYC, Intel Xeon).", "r²SCAN+rVV10 search for saddles and their ends in our DFT code, with the learned potential PET-MAD choosing the steps (129 atoms): 12,371 s on 16 vCPUs (AMD EPYC).", "r²SCAN+rVV10 relaxation of a molecule in our DFT code, with the learned potential PET-MAD choosing the steps (5 atoms): 24 s on 8 vCPUs (AMD EPYC).", "r²SCAN+rVV10 single point of a molecule in our DFT code, with a search for lower electronic states (5 atoms): 23 s on 8 vCPUs (AMD EPYC).", "rev-vdW-DF2 single point of a molecule in our DFT code, with a search for lower electronic states (5 atoms): 13 s on 8 vCPUs (AMD EPYC).", "RPBE single point of a molecule in our DFT code, with a search for lower electronic states (5 atoms): 7 s on 8 vCPUs (AMD EPYC).", "HSE06-D3(BJ) single point of a molecule in our DFT code, with a search for lower electronic states (5 atoms): 14 s on 8 vCPUs (AMD EPYC).", "rev-vdW-DF2 single point in our DFT code, with a search for lower electronic states (129 atoms): 253 s on 16 vCPUs (AMD EPYC).", "RPBE single point in our DFT code, with a search for lower electronic states (129 atoms): 596 s on 16 vCPUs (Intel Xeon).", "HSE06-D3(BJ) single point in our DFT code, with a search for lower electronic states (129 atoms): 1,470 s on 16 vCPUs (AMD EPYC).", "rev-vdW-DF2 single points on 3 structures in our DFT code, with a search for lower electronic states (129 atoms): 2,829 s on 16 vCPUs (Intel Xeon).", "RPBE single points on 3 structures in our DFT code, with a search for lower electronic states (129 atoms): 882 s on 16 vCPUs (Intel Xeon).", "HSE06-D3(BJ) single points on 3 structures in our DFT code, with a search for lower electronic states (129 atoms): 140 s on one H100.", "r²SCAN+rVV10 force constants by finite differences in our DFT code, 4 runs (124 to 129 atoms): 1,377 to 5,191 s each on 16 vCPUs (Intel Xeon).", "r²SCAN+rVV10 force constants by finite differences in our DFT code (5 atoms): 66 s on 8 vCPUs (AMD EPYC)."]}